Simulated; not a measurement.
{"formula": "MoTe2", "space_group": "P6_3/mmc", "property": "point defect", "of": {"defect": "Nb on Mo's site"}, "method": {"name": "HSE06 supercell at one k-point, with the atoms relaxed from where r²SCAN+rVV10 left them after a search in PBEsol, and corrected for its size, with r²SCAN+rVV10's changes of energy in a larger supercell of 114 atoms", "program": "VASP 6.6.1, with our DFT code for the band gap and the permittivities, and pydefect 0.10.1 for the correction", "known_error": "Only two deep acceptors' levels were checked, which were 0.06 and 0.13 eV deeper than measured; those tests had no larger supercell and no relaxation in the hybrid."}, "notes": ["Charges from +1 to −1 were calculated, in a supercell of 54 atoms whose images lie 10.6 Å apart. There, at one mean-value k-point, away from Γ, VASP relaxed nine defect structures with PBEsol, and then, with r²SCAN+rVV10, the best at each charge that the defect held. A relaxation stops, often at its first step in the second functional, once it is predicted to gain under 4 meV more in the first or 8 meV in the second, and that gain is counted. One that runs out of steps may have up to 50 meV left. The size correction (after Kumagai and Oba) uses a static permittivity of 9 to 20 by axis.", "Where Nb has a partly filled d or f shell, its levels are less sure, since its starting structures and spins are r²SCAN's, and a hybrid too can misplace such a shell.", "Only the nearest neighbours are listed, so longer bonds may be left out.", "The remaining notes are on the crystal's structure and ground state.", "Without spin–orbit coupling, a narrow gap in r²SCAN+rVV10 of a compound of Sb, Te, Hg or Tl can be too wide as well as too narrow."], "caution": "Some of these results are doubtful; see the notes after them.", "structure": {"cell": {"a": 3.542, "c": 14.18}, "sites": [["Mo", "2c", "1/3", "2/3", 0.25], ["Te", "4f", "1/3", "2/3", 0.6234]], "relaxed_in": "r²SCAN+rVV10", "starting_structure": "a measured one from the Crystallography Open Database"}, "values": {"host_band_gap_eV": 1.21, "stable_charges": [0, -1], "transition_levels": [{"charges": "0/-1", "above_valence_band_eV": null, "below_conduction_band_eV": null}]}, "ground_state": {"method": "r²SCAN+rVV10", "program": "our DFT code", "energy_above_hull_meV_per_atom": 0, "magnetic_order": "none"}, "notes_on_the_results": {"notes": ["VASP then relaxed the perfect cell and two of the defect's structures in HSE06, on the same lattice but without dispersion forces. The perfect cell's atoms moved by up to 0.02 Å, which gained 0.18 eV, and the defect's structures were given the same moves beforehand. The valence-band top is the perfect cell's highest level, moved by r²SCAN's step from its k-point to the true top. The gap of 1.21 eV is HSE06's by our DFT code on r²SCAN's structure, plus the 0.02 eV by which relaxing widened it at the cell's k-point. These values leave out spin–orbit coupling, which narrows the ground state's gap by 0.02 eV.", "A carrier is widely spread in the hybrid. In so small a cell its exchange with itself and the size correction then make its level too deep, so that isn't settled. In our tests such acceptors came out 0.15 to 0.35 eV deeper than measured.", "With r²SCAN+rVV10, VASP also relaxed the states that are stable or nearly so in a larger supercell, of 114 atoms whose images lie 15.4 Å apart, and corrected them likewise. That changed their energies by −0.03 eV at 0 and −0.06 eV at −1. HSE06 wasn't run in that cell, and its energies at those charges are given the same changes.", "As the Fermi level rises through the gap, the defect's charge goes from 0 to −1. (0/−1) isn't settled, and came out 0.20 eV above the valence-band top and 1.01 eV below the conduction-band bottom. No positive state was found to be stable in the gap.", "Counting from the valence-band top, the study from r²SCAN+rVV10's energies, in HSE06's gap of 1.19 eV on r²SCAN's structure, has (0/−1) shallow, about 0.076 eV from the valence-band top by a hydrogen-like model.", "At a charge of 0, with one unpaired electron and 73% of the atoms' spin on six Mo and one Nb, it has 6 Te at 2.75 Å, where Mo had 6 Te at 2.70 Å. At a charge of −1, it has 6 Te at 2.75 Å, where Mo had 6 Te at 2.70 Å.", "The defect's own relaxation in HSE06 gained 0.00 eV at 0 and 0.00 eV at −1. At a charge of 0 a carrier has a wide orbital, which in so small a cell gains up to 0.09 eV too much by exchange with itself, so it may be bound that much less.", "The following capture's numbers are only for information, and aren't settled, since its level isn't. At a charge of 0 the defect can capture an electron from the conduction-band bottom, which frees 1.01 eV. The atoms then move, by 0.4 amu^½ Å in mass-weighted distance, and give 0.01 eV to phonons, so the emission peaks at 1.00 eV. They relax too little within the cell for the phonons' energy to be told from noise, but by a classical estimate the band is 0.06 eV wide at half its height at 300 K. The two states' parabolas cross 21.9 eV up, which is the classical barrier to capture without light. Any error in HSE06's gap passes into these energies."]}, "run_times": {"this_property": ["Our DFT code, r²SCAN single point, 2 runs (6 atoms): 9 s (363 k-points) and 11 s (98 k-points) on 4 vCPUs.", "Our DFT code, r²SCAN single point with band energies, 3 runs (6 atoms): from 5 s (243 k-points, bands at 14 k-points) to 10 s (243 k-points, bands at 91 k-points) on 4 vCPUs, summing to 21 s.", "Our DFT code, HSE06 single point with band energies (6 atoms, 128 k-points, bands at 3 k-points): 39 s on 16 vCPUs (AMD EPYC).", "Our DFT code, HSE06 single point (6 atoms, 128 k-points): 21 s on 16 vCPUs (AMD EPYC).", "Our DFT code, r²SCAN DFPT Γ-point phonons, permittivity and Born charges with their ground state (6 atoms, 243 k-points, 243-point k-mesh for the density and further k-points of its own for the field's response): 24 s on 16 vCPUs (AMD EPYC).", "pydefect, finite-size charge corrections, 12 runs: 2 to 4 s each on 4 vCPUs, summing to 27 s.", "Its runs, timed or not, include those on the perfect crystal, and the semilocal search for the defect's structures."]}}